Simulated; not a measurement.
{"series": "CH₃ on the dangling bonds in a stack of HfO₂/SiO₂ on Si(001)", "what_changes": "the site", "about": "These values are gathered from the members' own records, and the series may have further members that aren't given here. A pair of members is compared in the methods that have both. The methods disagree on it if two put it in opposite orders, each by more than any stated margin, and it's otherwise too close to tell if one is within that margin. Signs are counted likewise. A percentage is null where the mean size is within the margin. Agreement between methods doesn't show that they're right.", "quantities": [{"quantity": "the binding energy against the free atoms or radicals, in eV, with the Fermi level at mid-gap in Si", "methods_and_checks": ["Plane-wave PAW DFT, with waves that fade out about a cutoff of 510 eV and end at 561, the one k-point (¼, ¼, ¼) and 0.01 eV of Gaussian smearing. The meta-GGA r²SCAN and the screened hybrid HSE06 each relaxed all the atoms, at a fixed lattice. The learned potential PET-MAD proposed the forms. Each defect is in its lowest held charge, and a group such as OH is whole unless a note says otherwise. A layer's band edges are calculated apart, in the same functional on a k-mesh, and lined up by the potential at its inner atoms. They are the bulk material's, and lack a thin layer's confinement, though a monolayer's are those of the lone sheet. A crystal's have r²SCAN's shift from spin–orbit coupling, which nothing else has, and a glass's lie in the tails of its bands. Against 10 measured activation energies of H₂'s reaction with dangling bonds and of the H's loss, with zero-point terms, HSE06 was 0.35 eV off on average (16% of their size). That missed our marks, but beat predicting no change between like cases. The others' mean misses were: HISS 0.36 eV (17%), r²SCAN 0.39 eV (18%). At the Si and Ge of a channel, its barriers counted from H₂ in the gas were on average 0.33 eV too low (21%), and its energies to free an H atom 0.48 eV too high (18%). Some of the measured barriers count from H₂ dissolved in the oxide, which could move that first error by 0.1 eV (6%) either way. Those are all in Si, SiGe, SiC or SiO₂, and no other material's, passivant's or step's energy was checked. r²SCAN's anharmonic X–H stretches were on average 2.6% from 12 measured ones, some of them on free surfaces. That failed our check, as it did no better between like cases than predicting no change. Against 10 measured levels of dangling bonds at Si and SiC under SiO₂, HSE06 was 0.58 eV off on average (28% of the gap). That failed our check, as it did no better between like cases than predicting no change. On Si its +1/0 levels were on average 0.31 eV too low (28%), and its 0/−1 levels 0.13 eV too high (12%). On SiC those of a C adatom over a second-layer C, which may not be the measured centre, were 2.01 eV too high (62%). Against 46 measured levels of main-group defects in bulk crystals, placed in the middle of such stacks' channels, HSE06 gave a value for 43, and was 0.13 eV off on average (7% of the gap). That missed our marks, but beat predicting no change between like cases. Against 24 measured levels of transition metals placed likewise, HSE06 was 0.18 eV off on average (13% of the gap). That passed our check. Against 9 measured levels in insulators, which are less surely assigned, HSE06 gave a value for 7, and was 0.54 eV off on average (8% of the insulator's calculated gap), mostly too low. That missed our marks, but beat predicting no change between like cases. Against 36 measured valence offsets at insulators, HSE06 was 0.73 eV off on average (36% of their size), mostly too low. That missed our marks, but beat predicting no change between like cases. HSE06's isotropic hyperfine couplings were a median of 22% from 9 measured ones. That missed our marks, but beat predicting no change between like cases. For HfO₂/SiO₂ on Si(001), the HSE06 barrier for holes from Si into amorphous SiO₂, as a mean over its interfaces, is 0.61 eV (14%) under the median of 4 laboratories' measurements. For HfO₂/SiO₂ on Si(001), the HSE06 barrier for holes from amorphous HfO₂ into amorphous SiO₂, as a mean over its interfaces, is 0.54 eV (53%) under the median of 2 laboratories' measurements. For HfO₂/SiO₂ on Si(001), the HSE06 barrier for electrons from the valence edge of Si into amorphous SiO₂, as a mean over its interfaces, is 0.63 eV (15%) under the median of 2 laboratories' measurements. "], "members": [{"member": "a dangling bond on Si, backed by two Si and one O, at H102, 0.6 Å into the Si from interface 1, the upper (001) face of Si under SiO₂", "note": "The stack was built round an H atom at this site, so a larger passivant may have less room than one that was there as the insulator grew.", "HSE06": 2.74, "HISS": 2.8, "r²SCAN": 2.76}, {"member": "a dangling bond on Si, backed by two Si and one O, at H114, 0.5 Å into the Si from interface 4, the lower (001) face of Si under SiO₂", "note": "The stack was built round an H atom at this site, so a larger passivant may have less room than one that was there as the insulator grew.", "HSE06": 3.44, "HISS": 3.48, "r²SCAN": 3.41}], "agreement": {"margin": 0.05, "all methods": {"on_each_member's_sign": {"agree": 2, "disagree": 0}, "on_each_pair's_order": {"agree": 1, "disagree": 0}}, "HISS against HSE06": {"on_each_member's_sign": {"agree": 2, "disagree": 0}, "on_each_pair's_order": {"agree": 1, "disagree": 0}, "mean_difference": 0.05, "mean_absolute_difference_as_percent_of_the_mean_size": 1.6, "mean_absolute_difference_in_changes_between_members_as_percent_of_their_mean_size": 2.9}, "r²SCAN against HSE06": {"on_each_member's_sign": {"agree": 2, "disagree": 0}, "on_each_pair's_order": {"agree": 1, "disagree": 0}, "mean_difference": -0.005, "mean_absolute_difference_as_percent_of_the_mean_size": 0.8, "mean_absolute_difference_in_changes_between_members_as_percent_of_their_mean_size": 7.1}}}, {"quantity": "the energy that passivation takes up, in eV, with atoms exchanged with their elements and the Fermi level at mid-gap in Si", "methods_and_checks": ["Plane-wave PAW DFT, with waves that fade out about a cutoff of 510 eV and end at 561, the one k-point (¼, ¼, ¼) and 0.01 eV of Gaussian smearing. The meta-GGA r²SCAN and the screened hybrid HSE06 each relaxed all the atoms, at a fixed lattice. The learned potential PET-MAD proposed the forms. Each defect is in its lowest held charge, and a group such as OH is whole unless a note says otherwise. A layer's band edges are calculated apart, in the same functional on a k-mesh, and lined up by the potential at its inner atoms. They are the bulk material's, and lack a thin layer's confinement, though a monolayer's are those of the lone sheet. A crystal's have r²SCAN's shift from spin–orbit coupling, which nothing else has, and a glass's lie in the tails of its bands. Against 10 measured activation energies of H₂'s reaction with dangling bonds and of the H's loss, with zero-point terms, HSE06 was 0.35 eV off on average (16% of their size). That missed our marks, but beat predicting no change between like cases. The others' mean misses were: HISS 0.36 eV (17%), r²SCAN 0.39 eV (18%). At the Si and Ge of a channel, its barriers counted from H₂ in the gas were on average 0.33 eV too low (21%), and its energies to free an H atom 0.48 eV too high (18%). Some of the measured barriers count from H₂ dissolved in the oxide, which could move that first error by 0.1 eV (6%) either way. Those are all in Si, SiGe, SiC or SiO₂, and no other material's, passivant's or step's energy was checked. r²SCAN's anharmonic X–H stretches were on average 2.6% from 12 measured ones, some of them on free surfaces. That failed our check, as it did no better between like cases than predicting no change. Against 10 measured levels of dangling bonds at Si and SiC under SiO₂, HSE06 was 0.58 eV off on average (28% of the gap). That failed our check, as it did no better between like cases than predicting no change. On Si its +1/0 levels were on average 0.31 eV too low (28%), and its 0/−1 levels 0.13 eV too high (12%). On SiC those of a C adatom over a second-layer C, which may not be the measured centre, were 2.01 eV too high (62%). Against 46 measured levels of main-group defects in bulk crystals, placed in the middle of such stacks' channels, HSE06 gave a value for 43, and was 0.13 eV off on average (7% of the gap). That missed our marks, but beat predicting no change between like cases. Against 24 measured levels of transition metals placed likewise, HSE06 was 0.18 eV off on average (13% of the gap). That passed our check. Against 9 measured levels in insulators, which are less surely assigned, HSE06 gave a value for 7, and was 0.54 eV off on average (8% of the insulator's calculated gap), mostly too low. That missed our marks, but beat predicting no change between like cases. Against 36 measured valence offsets at insulators, HSE06 was 0.73 eV off on average (36% of their size), mostly too low. That missed our marks, but beat predicting no change between like cases. HSE06's isotropic hyperfine couplings were a median of 22% from 9 measured ones. That missed our marks, but beat predicting no change between like cases. For HfO₂/SiO₂ on Si(001), the HSE06 barrier for holes from Si into amorphous SiO₂, as a mean over its interfaces, is 0.61 eV (14%) under the median of 4 laboratories' measurements. For HfO₂/SiO₂ on Si(001), the HSE06 barrier for holes from amorphous HfO₂ into amorphous SiO₂, as a mean over its interfaces, is 0.54 eV (53%) under the median of 2 laboratories' measurements. For HfO₂/SiO₂ on Si(001), the HSE06 barrier for electrons from the valence edge of Si into amorphous SiO₂, as a mean over its interfaces, is 0.63 eV (15%) under the median of 2 laboratories' measurements. "], "members": [{"member": "a dangling bond on Si, backed by two Si and one O, at H102, 0.6 Å into the Si from interface 1, the upper (001) face of Si under SiO₂", "note": "The stack was built round an H atom at this site, so a larger passivant may have less room than one that was there as the insulator grew.", "HSE06": -1.63, "HISS": -1.81, "r²SCAN": -1.66}, {"member": "a dangling bond on Si, backed by two Si and one O, at H114, 0.5 Å into the Si from interface 4, the lower (001) face of Si under SiO₂", "note": "The stack was built round an H atom at this site, so a larger passivant may have less room than one that was there as the insulator grew.", "HSE06": -2.33, "HISS": -2.49, "r²SCAN": -2.31}], "agreement": {"margin": 0.05, "all methods": {"on_each_member's_sign": {"agree": 2, "disagree": 0}, "on_each_pair's_order": {"agree": 1, "disagree": 0}}, "HISS against HSE06": {"on_each_member's_sign": {"agree": 2, "disagree": 0}, "on_each_pair's_order": {"agree": 1, "disagree": 0}, "mean_difference": -0.17, "mean_absolute_difference_as_percent_of_the_mean_size": 8.6, "mean_absolute_difference_in_changes_between_members_as_percent_of_their_mean_size": 2.9}, "r²SCAN against HSE06": {"on_each_member's_sign": {"agree": 2, "disagree": 0}, "on_each_pair's_order": {"agree": 1, "disagree": 0}, "mean_difference": -0.005, "mean_absolute_difference_as_percent_of_the_mean_size": 1.3, "mean_absolute_difference_in_changes_between_members_as_percent_of_their_mean_size": 7.1}}}]}